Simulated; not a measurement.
{"formula": "La2Cu3Ga4Ge", "space_group": "P-4m2", "property": "orbital make-up of the electronic states", "method": {"name": "r²SCAN, with Löwdin's projections of the states", "program": "our DFT code", "known_error": "In our tests on 61 crystals, our DFT code and VASP agreed within 0.05 eV on a centre and 1 point on a share nine times in ten, but another choice of orbitals often changes a share by 10 to 60% of itself, and typically moves a centre by 0.1 eV, or by 0.3 for an early metal's d and 0.7 for a metal's p."}, "notes": ["Our DFT code projects the states on free atoms' orbitals, made orthogonal by Löwdin's method, and our own script averages over energy, so counts and shares are approximate.", "A shell's centre is the mean energy of the middle 80% of its filled states, over all its element's atoms, and its marks are the means around their 10% and 90% points. Its count includes its share of the bonds, so a formally empty shell has one too.", "Energies are from the Fermi level, and states are counted down to −12 eV, or −17 for La 5d, Ga 4s, Ga 4p, Ge 4s and Ge 4p. A shell may have gaps between its marks, so its centre is a mean and needn't be a level. Weight in a distant band can pull a mark far out, and the centre too.", "Densities of states are of both spins, and are converged to about 5%, except beside narrow peaks and in dips. Those at the Fermi level are averaged over about 0.1 eV, so beside a steep edge they take in its tail.", "The rest of the states lies in shells that aren't named, such as most elements' outer s, or in no orbital, as between the atoms. Most metals' empty p shells aren't projected on, so their neighbours' counts and shares take in part of that weight.", "The d shell of La is wide enough to take in part of the neighbours' states, so its weight in the filled states and at the Fermi level can be too high.", "The f shell of La is empty in the free atom, so its count is mixed in from other states, and its weight in the filled states and at the Fermi level depends much on the projection."], "values": {"filled_shells": {"La 5d": {"electrons_per_atom": 2.2, "centre_eV": -2.42, "lower_mark_eV": -7.1, "upper_mark_eV": -0.3}, "La 4f": {"electrons_per_atom": 0.2, "centre_eV": -1.76, "lower_mark_eV": -4.8, "upper_mark_eV": -0.2}, "Cu 3d": {"electrons_per_atom": 9.7, "centre_eV": -3.31, "lower_mark_eV": -4.0, "upper_mark_eV": -2.5}, "Ga 4s": {"electrons_per_atom": 1.2, "centre_eV": -6.39, "lower_mark_eV": -9.3, "upper_mark_eV": -2.0}, "Ga 4p": {"electrons_per_atom": 2.3, "centre_eV": -2.81, "lower_mark_eV": -7.3, "upper_mark_eV": -0.6}, "Ge 4s": {"electrons_per_atom": 1.3, "centre_eV": -8.95, "lower_mark_eV": -10.9, "upper_mark_eV": -3.5}, "Ge 4p": {"electrons_per_atom": 2.8, "centre_eV": -3.78, "lower_mark_eV": -7.5, "upper_mark_eV": -1.1}}, "states_at_the_fermi_level_per_eV_per_atom": 0.36, "mean_states_per_eV_per_atom_in_ranges_from_the_fermi_level": {"−1.5 to 0 eV": 0.5, "−0.3 to 0 eV": 0.37, "0 to 0.3 eV": 0.37, "0 to 1.5 eV": 0.32}, "shares_at_the_fermi_level_percent": {"La 5d": 36, "Ga 4p": 34, "Cu 3d": 9, "Ge 4p": 5, "La 4f": 4, "Ga 4s": 4, "Ge 4s": 1, "the rest": 7}, "states_at_the_fermi_level_per_eV_per_atom_of_its_element": {"La 5d": 0.65, "La 4f": 0.078, "Cu 3d": 0.11, "Ga 4s": 0.035, "Ga 4p": 0.31, "Ge 4s": 0.031, "Ge 4p": 0.17}}, "structure": {"cell": {"a": 4.261, "c": 10.282}, "sites": [["La", "2g", 0, 0.5, 0.2533], ["Cu", "1a", 0, 0, 0], ["Cu", "2g", 0, 0.5, 0.6251], ["Ga", "1c", 0.5, 0.5, 0.5], ["Ga", "1d", 0, 0, 0.5], ["Ga", "2g", 0, 0.5, 0.86], ["Ge", "1b", 0.5, 0.5, 0]], "relaxed_in": "r²SCAN", "starting_structure": "a calculated one from the Alexandria database"}, "ground_state": {"method": "r²SCAN", "program": "our DFT code", "energy_above_hull_meV_per_atom": 64, "magnetic_order": "none"}, "notes_on_the_results": {"notes": ["Within 1.5 eV of the Fermi level the density of states, per eV and atom and averaged over about 0.1 eV, is highest (0.66) at −0.75 eV. Within 1.5 eV of the Fermi level it is lowest (0.20) at +0.80 eV."]}, "run_times": {"this_property": ["Our DFT code, r²SCAN single point with density of states (10 atoms, 256 k-points, 1,792-point k-mesh for the density of states): 51 s on 16 vCPUs (AMD EPYC)."]}}